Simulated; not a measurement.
{"formula": "LaBiF6", "space_group": "Amm2", "property": "Seebeck coefficient against doping and temperature", "of": {"carriers": "holes"}, "method": {"name": "Boltzmann equation at a constant relaxation time, on r²SCAN's bands with spin–orbit coupling", "program": "The DFT code and BoltzTraP2 26.3.1", "known_error": "In our only tests with gaps over 1 eV in r²SCAN, on three oxides and TiCoSb, whose gaps reach 2.2 eV, it fell short of all 14 measured coefficients, typically by a third."}, "notes": ["BoltzTraP2 interpolated the bands from 238 k-points that symmetry leaves distinct, and misses further points near the edges by about 1 meV.", "Each mass is that of one parabolic band with as many holes and the same conductivity or Seebeck coefficient.", "The values without an axis are for grains of all orientations side by side.", "While one sign of carrier conducts, the coefficient depends on how the relaxation time changes with energy, and not on its length. The second set of values has scattering in proportion to the density of states, which in doped crystals missed measurements by more, nearly always falling short, and sometimes had the wrong sign.", "Doping only moves the Fermi level in the static crystal's bands, which is crude at 10²¹ per cm³. Phonon drag and polarons are left out, and whether the crystal can be so doped or so heated isn't calculated.", "The remaining notes are on the crystal's structure and ground state.", "Without spin–orbit coupling, the gap in r²SCAN of a compound of Pb, Bi or Po can be far wider than the real one, as it is in PbTe and Bi₂Te₃.", "With spin–orbit coupling a gap in r²SCAN is usually too narrow, so it needn't be nearer the real one than the gap without."], "caution": "Some of these results are doubtful; see the notes after them.", "structure": {"cell": {"a": 7.31, "b": 3.891, "c": 7.818}, "sites": [["La", "2a", 0, 0, 0], ["Bi", "2b", 0.5, 0, 0.4684], ["F", "2a", 0, 0, 0.6919], ["F", "2b", 0.5, 0, 0.752], ["F", "4c", 0.1796, 0, 0.3885], ["F", "4c", 0.3282, 0, 0.0594]], "relaxed_in": "r²SCAN", "starting_structure": "a calculated one, made by putting other elements into a structure from the Materials Project or the Crystallography Open Database and relaxing it with the learned potential PET-OMat"}, "values": {"net_doping_per_cm3": [1e+18, 1e+19, 1e+20, 1e+21], "seebeck_coefficient_microvolt_per_K": {"300 K": [713, 515, 320, 137], "600 K": [782, 583, 385, 188], "900 K": [810, 612, 413, 214]}, "seebeck_coefficient_with_scattering_by_density_of_states_microvolt_per_K": {"300 K": [629, 432, 246, 110], "600 K": [745, 547, 350, 167], "900 K": [792, 594, 396, 204]}, "seebeck_coefficient_by_axis_microvolt_per_K": {"a": {"300 K": [720, 522, 326, 139], "600 K": [782, 584, 385, 186], "900 K": [807, 608, 410, 210]}, "b": {"300 K": [696, 498, 304, 134], "600 K": [786, 588, 390, 199], "900 K": [823, 625, 426, 229]}, "c": {"300 K": [702, 504, 309, 127], "600 K": [774, 576, 378, 183], "900 K": [806, 608, 409, 211]}}, "conductivity_over_relaxation_time_1e18_per_ohm_m_s": {"300 K": [0.012, 0.12, 1.2, 11], "600 K": [0.01, 0.1, 1.0, 9.8], "900 K": [0.009, 0.09, 0.9, 8.6]}, "conductivity_over_relaxation_time_by_axis_1e18_per_ohm_m_s": {"a": {"300 K": [0.023, 0.23, 2.3, 23], "600 K": [0.021, 0.21, 2.1, 20], "900 K": [0.018, 0.18, 1.8, 17]}, "b": {"300 K": [0.0069, 0.069, 0.67, 5.9], "600 K": [0.0058, 0.058, 0.58, 5.5], "900 K": [0.0053, 0.053, 0.53, 5.2]}, "c": {"300 K": [0.0053, 0.053, 0.52, 4.7], "600 K": [0.0043, 0.043, 0.43, 4.0], "900 K": [0.0037, 0.037, 0.37, 3.5]}}, "fermi_level_below_the_valence_band_top_eV": {"300 K": [-0.14, -0.08, -0.02, 0.06], "600 K": [-0.34, -0.23, -0.1, 0.03], "900 K": [-0.57, -0.39, -0.21, -0.01]}, "conductivity_mass_in_electron_masses": {"300 K": [2.4, 2.4, 2.4, 2.5], "600 K": [2.7, 2.7, 2.7, 2.9], "900 K": [3.1, 3.1, 3.1, 3.3]}, "seebeck_mass_in_electron_masses": {"300 K": [5.5, 5.5, 5.5, 5.4], "600 K": [4.7, 4.7, 4.6, 4.3], "900 K": [3.9, 3.9, 3.8, 3.6]}, "highest_power_factor_over_relaxation_time_1e10_W_per_m_K2_s": {"300 K": 21, "600 K": 35, "900 K": 39}, "doping_at_that_power_factor_per_cm3": {"300 K": 7e+20, "600 K": 1e+21, "900 K": 1e+21}, "seebeck_coefficient_at_that_power_factor_microvolt_per_K": {"300 K": 160, "600 K": 188, "900 K": 214}, "gap_of_these_bands_eV": 4.63}, "ground_state": {"method": "r²SCAN", "program": "dft", "energy_above_hull_meV_per_atom": 22, "magnetic_order": "none"}, "notes_on_the_results": {"notes": ["The bands have a gap of 4.63 eV, against a gap of 5.62 eV without spin–orbit coupling. r²SCAN puts empty f bands too low and filled ones too high, so these results would be unreliable if the narrow f bands of La lay near a band edge, which this calculation doesn't tell.", "Within 0.3 eV of their top, the valence bands have maxima at a point near k = (0.5, 0.51, 0.01) (2 valleys) and at the zone-boundary point k = (0.5, 0, 1) (one valley, 0.04 eV lower). Here k is in the reciprocal axes of the conventional cell. Valleys with a barrier of under 15 meV between them count as one.", "The highest power factor is sought among the dopings of 10¹⁷ to 10²¹ per cm³ that give the coefficient the carriers' own sign, and leave the Fermi level within 0.5 eV of the gap. At 600 and 900 K it is still rising at one of those limits."]}, "run_times": {"this_property": ["r²SCAN+SOC single point with band energies, 2 runs (8 atoms, 108 k-points): 14 s (bands at 75 k-points) and 33 s (bands at 199 k-points) on 16 vCPUs (Intel Xeon).", "BoltzTraP2, band interpolation and Boltzmann transport (8 atoms, 10 bands, 238 irreducible k-points): 6 s on 4 vCPUs (AMD EPYC).", "BoltzTraP2, band interpolation and search for valleys (8 atoms, 10 bands, 238 irreducible k-points): 3 s on 4 vCPUs (AMD EPYC).", "Together these used 13 vCPU-minutes."]}}